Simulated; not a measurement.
{"formula": "Pt3Sn2Sb", "space_group": "Cmcm", "property": "Mössbauer parameters", "of": {"nucleus": "119Sn"}, "method": {"name": "r²SCAN", "program": "dft", "known_error": "In our tests its isomer shifts missed 27 measured ones by 0.12 mm/s on average, and its splittings were typically a quarter off, and too large for tin(II)."}, "notes": ["The parameters are for atoms at rest. Velocities are for the γ ray of 23.87 keV. The splitting has the sign of eQVzz, for the excited level's tabulated quadrupole moment Q of −132 mb (Stone, IAEA, INDC(NDS)-0833, 2021).", "The isomer shift is against CaSnO₃ or SnO₂, from the density at the nucleus by a straight line that is fitted to the measured shifts of 27 sites. How well it ranks similar crystals hasn't been tested.", "Spin–orbit coupling is left out, which can move the gradients at and beside Pt, Sn and Sb. In our tests it moved some heavy elements' by next to nothing, and Bi's in Bi₂Se₃ by over half."], "structure": {"cell": {"a": 12.417, "b": 7.212, "c": 5.478}, "sites": [["Pt", "4a", 0, 0, 0], ["Pt", "8e", 0.3343, 0, 0], ["Sn", "8g", 0.1686, 0.166, 0.25], ["Sb", "4c", 0, 0.672, 0.25]], "relaxed_in": "r²SCAN", "starting_structure": "a calculated one from the Alexandria database"}, "values": {"sites": {"Sn": {"isomer_shift_mm_per_s": 1.76, "quadrupole_splitting_mm_per_s": -0.57, "Vzz_1e21_V_per_m2": 6.9, "asymmetry": 0.13, "Vzz_axis": "along c"}}}, "ground_state": {"method": "r²SCAN", "program": "dft", "energy_above_hull_meV_per_atom": 1, "magnetic_order": "none"}, "notes_on_the_results": {"notes": ["By Löwdin's projections, Sn's valence shell holds 1.51 s and 2.59 p electrons, of which the p orbital along the axis of Vzz holds 0.82 electrons, and the two across it 0.89 each on average. These counts move charge from anions to cations, so they compare only between sites with like neighbours, and to about 0.03 electron. In our tests an imbalance of under 0.2 electron followed the gradient poorly. In a few test crystals an s electron was worth about +3.6 mm/s of shift, and a p electron −0.4."]}, "run_times": {"this_property": ["r²SCAN single point with electric field gradients, 2 runs (12 atoms): 10 s (360 k-points) and 17 s (864 k-points) on 16 vCPUs (AMD EPYC).", "r²SCAN single point (12 atoms, 360 k-points): 15 s on 16 vCPUs (AMD EPYC).", "Together these used 11 vCPU-minutes."]}}